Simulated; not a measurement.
{"formula": "C12H10Cl2N2S2", "space_group": "P2_1/c", "property": "refractive index and optical absorption", "method": {"name": "r²SCAN+rVV10 by independent particles, moved to HSE06's gap, without excitons, local fields, phonons or spin–orbit coupling", "program": "dft", "known_error": "In our tests on three crystals of molecules or rare-gas atoms the refractive index was 6 to 9% too high, partly because their relaxed cells are denser than the measured ones."}, "notes": ["Local fields, which are strong in a molecule or a molecular ion, would lower the index most along its bonds, and can halve the birefringence.", "The onsets rest on HSE06's gap, which is too narrow in such crystals, and leave out excitons, which lower a real edge and so take back much of that error, or reverse it. In our two tests, that gap lay 0.3 and 0.4 eV above the measured edge of absorption.", "Coordinates of k are in the reciprocal axes of the conventional cell.", "The remaining notes are on the crystal's structure and ground state.", "In a crystal of molecules, the gap in r²SCAN+rVV10 was typically 35 to 45% narrower than by G₀W₀ in our tests."], "structure": {"cell": {"a": 14.436, "b": 4.704, "c": 10.497, "beta": 108.66}, "sites": [["C", "4e", 0.0015, 0.0824, 0.4379], ["C", "4e", 0.1355, 0.7362, 0.2345], ["C", "4e", 0.2222, 0.596, 0.792], ["C", "4e", 0.2843, 0.5935, 0.9224], ["C", "4e", 0.3602, 0.2319, 0.3262], ["C", "4e", 0.364, 0.0945, 0.4427], ["H", "4e", 0.0088, 0.5681, 0.8614], ["H", "4e", 0.0661, 0.2206, 0.4678], ["H", "4e", 0.1173, 0.5874, 0.304], ["H", "4e", 0.2726, 0.7249, 1.0006], ["H", "4e", 0.4216, 0.1267, 0.5369], ["N", "4e", 0.084, 0.74, 0.6112], ["S", "4e", 0.261, 0.1359, 0.1915], ["Cl", "4e", 0.4408, 0.0204, 0.8057]], "relaxed_in": "r²SCAN+rVV10", "starting_structure": "a measured one from the Crystallography Open Database"}, "values": {"refractive_index_at_long_wavelengths": 1.87, "electronic_permittivity": 3.51, "refractive_index_at_589_nm": 1.96, "refractive_index_at_589_nm_by_polarisation": {"at 31° from c": 1.82, "along b": 1.84, "at 50° from a": 2.19}, "birefringence_at_long_wavelengths": 0.284, "birefringence_at_589_nm": 0.362, "abbe_number": 13, "onset_of_direct_absorption_at_1_per_μm_eV": 3.82, "onset_above_band_gap_eV": 0.25, "onset_of_direct_absorption_at_10_per_μm_eV": 3.82, "direct_absorption_at_589_nm_per_μm": 0, "efficiency_of_an_ideal_solar_cell_0.5_μm_thick_by_direct_absorption_percent": 0.2}, "ground_state": {"method": "r²SCAN+rVV10", "program": "dft", "energy_above_hull_meV_per_atom": 361, "magnetic_order": "none"}, "notes_on_the_results": {"notes": ["Every transition is moved up by 0.76 eV, which makes the least direct gap 3.82 eV, as in HSE06. The band gap in HSE06 is 3.57 eV, and without phonons nothing is absorbed between the two.", "The transition across r²SCAN+rVV10's least direct gap, at the zone-boundary point k = (0.5, 0, 0), is allowed: its Kane energy 2|p|²/m is 1.61 eV, as a mean over polarisations.", "The polarisations' onsets lie close together: their spread, from where one reaches 1 per μm to where all do, is 0.06 eV.", "Up to 11 eV, the mean ε₂, smoothed by 0.1 eV, has peaks of 7.4 at 4.0 eV, 2.6 at 5.0 eV, 2.0 at 6.7 eV and 1.7 at 8.2 eV."]}, "run_times": {"this_property": ["HSE06 single point with band energies (56 atoms, 18 k-points, bands at 6 k-points): 70 s on 32 vCPUs (Intel Xeon).", "r²SCAN+rVV10 single point with independent-particle optics (56 atoms, 24 k-points, 12-point k-mesh for the optics, 246 bands, k·p interpolation between the k-points): 66 s on 16 vCPUs (Intel Xeon).", "r²SCAN+rVV10 single point with independent-particle optics (56 atoms, 24 k-points, 1 k-point for the optics, 83 empty bands): 36 s on 16 vCPUs (Intel Xeon).", "Together these used 65 vCPU-minutes."]}}